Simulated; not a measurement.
{"formula": "Sr2MgUO6", "space_group": "P2_1/c", "property": "point defect", "of": {"defect": "Mg vacancy"}, "method": {"name": "r²SCAN supercell at one k-point, searched from several starting structures in PBEsol, corrected for its size, and set against HSE06's band edges", "program": "VASP 6.6.1, with our DFT code for the band edges and the permittivity, and pydefect 0.10.1 for the correction", "known_error": "This sort of defect wasn't checked systematically, but donors' levels deeper than 0.1 eV were 0.4 eV from measured ones on average, and anion vacancies' 0.6 eV, and localised holes were up to 0.8 eV too deep; formation energies were 0.5 eV off for Schottky and Frenkel pairs, nearly all in halides, and a like calculation of neutral oxygen vacancies was 0.8 eV off."}, "notes": ["Charges from +4 to −2 were calculated, in a supercell of 80 atoms whose images lie 11.6 Å apart. There, at one mean-value k-point, away from Γ, VASP relaxed 55 defect structures with PBEsol, and then, with r²SCAN, the best at each charge that the defect held. A relaxation stops, often at its first step in the second functional, once it is predicted to gain under 4 meV more in the first or 8 meV in the second, and that gain is counted. One that runs out of steps may have up to 50 meV left. The size correction (after Kumagai and Oba) uses a static permittivity of 13.3 to 14.7 by axis.", "The remaining notes are on the crystal's structure and ground state.", "Where empty 5f levels set the gap, that in r²SCAN can be far narrower than a hybrid functional's, and we haven't tested it against measurement.", "With spin–orbit coupling a gap in r²SCAN is usually too narrow, so it needn't be nearer the real one than the gap without."], "caution": "Some of these results are doubtful; see the notes after them.", "values": {"host_band_gap_eV": 4.04, "stable_charges": [4, 2, 1, -1, -2], "further_charges_may_be_stable": true, "transition_levels": [{"charges": "+4/+2", "above_valence_band_eV": 0.07, "below_conduction_band_eV": 3.97}, {"charges": "+2/+1", "above_valence_band_eV": 0.57, "below_conduction_band_eV": 3.47}, {"charges": "+1/-1", "above_valence_band_eV": 0.92, "below_conduction_band_eV": 3.12}, {"charges": "-1/-2", "above_valence_band_eV": 1.11, "below_conduction_band_eV": 2.92, "kind": "hole localised at the defect"}], "formation_energy_with_fermi_level_at_valence_band_top_eV": {"+4": 3.13, "+2": 3.26, "+1": 3.83, "0": 4.81, "-1": 5.67, "-2": 6.78}, "formation_energy_with_fermi_level_in_mid_gap_eV": 2.74, "growth_for_these_energies": {"favours_the_defect": "most", "chemical_potentials_from_elements_at_0_K_eV": {"Mg": -4.85}, "in_equilibrium_with": ["the phases into which the crystal would decompose, in its place", "O₂ gas at 1000 K and 1 bar", "solid MgO from the Materials Project"]}, "opposite_growth": {"chemical_potentials_from_elements_at_0_K_eV": {"Mg": -3.33}, "in_equilibrium_with": ["the phases into which the crystal would decompose, in its place", "solid MgO from the Materials Project", "solid Sr₂UO₅ from the Materials Project", "solid Sr₃UO₆ from the Materials Project", "solid Sr₅U₅O₁₈ from the Materials Project"], "adds_to_formation_energy_eV": null}, "unpaired_electrons": {"+4": 0, "+2": 0, "+1": 1, "-1": 1, "-2": 0}}, "structure": {"cell": {"a": 5.789, "b": 5.823, "c": 10.009, "beta": 125.16}, "sites": [["Sr", "4e", 0.2412, 0.0332, 0.7487], ["Mg", "2a", 0, 0, 0], ["U", "2d", 0.5, 0, 0.5], ["O", "4e", 0.1779, 0.2122, 0.462], ["O", "4e", 0.2468, 0.7167, 0.4592], ["O", "4e", 0.3268, 0.0186, 0.2518]], "relaxed_in": "r²SCAN", "starting_structure": "a calculated one from the Materials Project"}, "ground_state": {"method": "r²SCAN", "program": "our DFT code", "energy_above_hull_meV_per_atom": 9, "magnetic_order": "none"}, "notes_on_the_results": {"notes": ["Aligned by the mean electrostatic potential, HSE06's valence-band top lies 0.78 eV below r²SCAN's, and its conduction-band bottom 0.87 eV above r²SCAN's, whose gap is 2.38 eV with the supercell's settings. These values leave out spin–orbit coupling, which narrows the ground state's gap by 0.29 eV. Unless it is said below, a deep level stays put while those edges move, so its depth changes by that edge's shift.", "The level (+4/+2) is where those two charges cross, but the charge +3 may be stable between them, since its electron might trap itself in so polar a crystal, and no distortion that would trap it was calculated. The charge of +2 may not be stable at all, since the state at a charge of +3 may lie lower. The level (+1/−1) takes more than one electron at once, but there the charge 0 lies 0.06 eV higher, so near that a negative U isn't shown. At the level (−1/−2) the hole is localised on and around one U (one with 6 O neighbours). Its energy is taken from the orbital that it empties, in the distorted cell with that orbital filled, since r²SCAN would spread it out, and moves with the valence-band top from r²SCAN to HSE06. In our tests holes that spread this far over their neighbours came out 0.2 to 0.3 eV too deep in a cell of the usual size.", "At a charge of −2, its 6 nearest O (at first 2.11 Å away) move about 0.2 Å outwards. At a charge of +1, with one unpaired electron and 72% of the atoms' spin on two O, one O atom nearby moves 1.0 Å, and then has 1 O at 1.36 Å, while one other O atom moves 0.6 Å. At a charge of +2, one O atom nearby moves 1.7 Å, and then has 2 O at 1.45 Å. At a charge of +4, one O atom nearby moves 1.7 Å, and then has 2 O at 1.46 Å, while one other O atom moves 1.0 Å, and 5 atoms have between them formed 3 O–O bonds of 1.46 Å. At a charge of −1 the defect has the localised hole. 25% of its orbital is on one U, with 52% in all on four O nearby. The U's 6 bonds to O, of 1.98 to 2.11 Å, shorten by between 0.01 and 0.04 Å. Farther out, one Sr at 3.49 Å moves most, by 0.10 Å.", "These energies put the crystal 9 meV per atom above its competing phases of other formulas, which is within the functional's error, so it is taken as level with them, which narrows the chemical potentials' range or fixes them.", "The following capture's numbers are only for information, and aren't settled, since the carrier is loosely trapped, and in GaN such a one's emission came out 0.8 eV too low. At a charge of −1 the defect can capture an electron from the conduction-band bottom, which frees 2.92 eV. The atoms then move, by 1.8 amu^½ Å in mass-weighted distance, and give 0.68 eV to phonons, so the emission peaks at 2.25 eV. Of that relaxation, 0.34 eV is the correction for the cell's size, mostly for the ions' polarisation beyond it. The motion and its forces are only those within the cell. By the forces that set off that motion, the phonons' mean energy is 70 meV, and so the Huang–Rhys factor is 9.6. That makes the band 0.51 eV wide at half its height in the cold, and 0.55 eV at 300 K. The two states' parabolas cross 1.9 eV up, which is the classical barrier to capture without light. Any error in HSE06's gap passes into these energies.", "At a charge of +3 and +1 at least one starting structure didn't settle, or rearranged the whole cell, and is left out. At a charge of 0 or above, the vacancy's holes can bond the anions around it in many ways. So further starting structures brought those anions together, or moved one towards the empty site. The most promising new structures, if any, were also relaxed in r²SCAN, and count where it finds them clearly lower. A still lower one isn't ruled out. Much of the conduction-band bottom lies on U, whose 5f levels r²SCAN misplaces, so the defect's levels are less sure than usual.", "Where this defect's charge is +4, +2 or +1, an atom has left its site, or a carrier lies some way off, so the defect has no clear centre. The size correction's point charge is then put at whichever of several places, among the defect's parts, makes the correction largest. One point charge describes so extended a defect only roughly, so those energies and their levels are less sure.", "These further numbers aren't settled. A state at a charge of +3 isn't counted, since this method can't put a further, loosely held hole on the same footing as the trapped first one. If it is counted, then by r²SCAN's own states, at +4, +3, +2, +1, 0, −1 and −2, without the trapped one, the metastable (+4/+3) lies 0.27 eV above the valence-band top. A carrier in a wide orbital is counted from its band edge there, and moves with it from r²SCAN to HSE06. The energy of so spread a hole depends on the cell. At its one k-point, the perfect crystal's highest filled level lies 0.02 eV below the valence-band top.", "By this method a hole also traps itself in the perfect crystal, by 0.44 eV, so no more than the rest of its depth binds it to the defect.", "O₂ is taken as no richer than at 1000 K and 1 bar, and all else is at 0 K. With the Fermi level less than 0.65 eV below the conduction-band bottom its energy is below zero, so it would form until it had pushed the Fermi level back.", "The size correction reaches 2.2 eV, so the energy at a charge of +4 is less sure. The level (+4/+2) lies inside r²SCAN's own valence band, and would leave the gap if it moved with that edge to HSE06's. The level (+2/+1) lies inside r²SCAN's own valence band, and would leave the gap if it moved with that edge to HSE06's. The level (+4/+2) lies so near the valence-band top that the charge +4 may not be stable. By this method, the last hole at a charge of +4 and +2 is bound hardly more deeply, if at all, than one that traps itself in the perfect crystal, which gains 0.44 eV with its self-interaction avoided. So it may belong or pass to the host, and those charges may not be stable. Only the nearest neighbours are listed, so longer bonds may be left out. HSE06 often makes so wide a gap too narrow, by a few tenths of an eV or, in the widest, by over 2 eV, so levels may lie further from one edge or both than is given, and one just inside the true gap may be missed. The edges' error also passes into the formation energies of charged states, and of those with a shallow or localised carrier.", "A further or more stable competing phase may change the chemical potentials that this study found. What the opposite growth adds to the formation energy is in doubt, and isn't given."]}, "run_times": {"this_property": ["Our DFT code, r²SCAN single point (20 atoms, 36 k-points): 13 s on 4 vCPUs (AMD EPYC).", "Our DFT code, HSE06 single point with band energies (20 atoms, 36 k-points, bands at 5 k-points): 2.4 min on 16 vCPUs (AMD EPYC).", "Our DFT code, r²SCAN single point with band energies (20 atoms, 64 k-points, bands at 4 k-points): 20 s on 4 vCPUs (Intel Xeon 6975P-C).", "Our DFT code, r²SCAN DFPT Γ-point phonons, permittivity and Born charges with their ground state (20 atoms, 60 k-points, 96-point k-mesh for the field's response in a reduced basis): 82 min on 4 vCPUs (Intel Xeon Platinum 8259CL).", "pydefect, finite-size charge corrections, 52 runs: 2 to 4 s each on 4 vCPUs, summing to 2.0 min.", "Its runs, timed or not, include those on the perfect crystal, and any on an element, but not those behind its hull of competing phases."]}}